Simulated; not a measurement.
{"formula": "Y2WO6", "space_group": "P2/c", "property": "surface energy and band edges", "of": {"face": "(1 0 0)", "termination": "half a plane of YO2, with O at 0.99 Å beneath it as cut"}, "method": {"name": "r²SCAN on a slab, with HSE06 for the band edges that are marked so", "program": "dft", "known_error": "In our tests on ten faces, ionisation energies were on average 0.4 eV off in HSE06 and 0.8 in r²SCAN, and up to 1.1 and 1.7 too low (MgO), and seven faces' affinities 0.3 and 0.4 eV off on average, and up to 0.9 and 1.2; the surface energy is untested."}, "notes": ["The band edges are the crystal's own, and leave out the face's states in the gap.", "The cut leaves half of one plane on each side, and a face that ends in a whole plane can have very different values.", "The cut breaks 13.2 Y–O (2.32 to 2.44 Å) and 3.3 W–O (1.84 Å) bonds per nm², for the two new faces together.", "The slab is bare and stoichiometric. A learned potential (PET-OMat) chose its cut and starting positions, from which r²SCAN relaxed it, with its middle held. A reconstruction may have been missed.", "The values leave out spin–orbit coupling.", "The remaining notes are on the crystal's structure and ground state.", "In a wide-gap oxide of Ti, V, Nb, Ta, Mo or W, the gap in r²SCAN is typically 0 to 15% below the measured edge of absorption, by our tests."], "structure": {"cell": {"a": 7.621, "b": 5.339, "c": 11.363, "beta": 104.46}, "sites": [["Y", "2e", 0, 0.182, 0.25], ["Y", "2f", 0.5, 0.2374, 0.25], ["Y", "4g", 0.2984, 0.3113, 0.9222], ["W", "4g", 0.221, 0.2469, 0.613], ["O", "4g", 0.0095, 0.1419, 0.8883], ["O", "4g", 0.1346, 0.348, 0.4525], ["O", "4g", 0.2103, 0.4872, 0.2281], ["O", "4g", 0.2848, 0.037, 0.7711], ["O", "4g", 0.3516, 0.0208, 0.0702], ["O", "4g", 0.4369, 0.4627, 0.6036]], "relaxed_in": "r²SCAN", "starting_structure": "a calculated one from the Materials Project", "slab": {"atoms": 108, "thickness_A": 22.1, "surface_cell": {"a": 5.34, "b": 11.36, "gamma": 90.0}}}, "values": {"surface_energy_J_per_m2": 1.3, "ionisation_energy_eV": 6.91, "electron_affinity_eV": 3.15, "ionisation_energy_hse06_eV": 7.7, "electron_affinity_hse06_eV": 2.84, "gap_at_face_eV": 3.07, "filled_surface_states_above_valence_top_eV": 0.7, "tensile_surface_stress_averaged_over_directions_N_per_m": 0.0, "outer_atoms_move_out_from_slab_middle_A": {"O": {"least": -0.09, "greatest": 0.03}, "Y": -0.19}}, "ground_state": {"method": "r²SCAN", "program": "dft", "energy_above_hull_meV_per_atom": 0, "magnetic_order": "none"}, "notes_on_the_results": {"notes": ["Another cut of this face gives 1.27 J/m²."]}, "run_times": {"this_property": ["The learned potential PET-OMat, first guess at the structure, which DFT may not use (36 atoms): 9 s on 4 vCPUs (AMD EPYC).", "The learned potential PET-OMat, screening and relaxations of candidate slabs, 4 runs: from 2.6 min (at most 128 atoms, 1 face) to 9.9 min (at most 128 atoms, 14 faces) on 16 vCPUs, summing to 20 min.", "r²SCAN relaxation in a fixed cell, 8 runs (cell with vacuum): from 3.1 min (72 atoms, 6 k-points, 7 steps) to 34 min (144 atoms, 6 k-points, 10 steps) on 16 vCPUs (AMD EPYC), summing to 1.9 h.", "r²SCAN single point, 15 runs: from 10 s (36 atoms, 32 k-points) to 15 min (216 atoms, 6 k-points, cell with vacuum) on 16 vCPUs (AMD EPYC), summing to 35 min.", "r²SCAN single point with band energies, 4 runs (cell with vacuum): from 5.3 min (108 atoms, 8 k-points, bands at 22 k-points) to 32 min (216 atoms, 6 k-points, bands at 11 k-points) on 16 vCPUs (AMD EPYC), summing to 60 min.", "r²SCAN single point with band energies, 2 runs (36 atoms, bands at 1 k-point): 29 s (12 k-points) and 35 s (18 k-points) on 4 vCPUs (AMD EPYC).", "HSE06 single point with band energies (36 atoms, 12 k-points, bands at 5 k-points): 1.9 min on 16 vCPUs (AMD EPYC).", "HSE06 single point (144 atoms, 2 k-points, cell with vacuum): 76 min on 32 vCPUs (Intel Xeon).", "HSE06 single point, 2 runs (72 atoms, 6 k-points, cell with vacuum): 1.7 to 2.0 h each on 16 vCPUs (AMD EPYC).", "HSE06 single point, unfinished (72 atoms, 4 k-points, cell with vacuum): 5.0 h on 16 vCPUs (AMD EPYC).", "Together these used 241 vCPU-hours.", "These runs were for 4 cuts of its faces together."]}}